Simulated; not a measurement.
{"formula": "Ce5O4N", "space_group": "I4/m", "property": "magnetic ground state among collinear orders", "method": {"name": "r²SCAN", "program": "dft", "known_error": "On compounds of Ce, Yb and the actinides in our tests, it told rightly whether a magnet has a net moment or is an antiferromagnet in 29 of 41, and gave moments to 30 of 43 that have no magnetic order. Its competing phases and elements may have used any of our builds. Put on one zero, their energies agreed within 0.13 meV per atom in nine of ten, but about one magnetic run in fifty ended in another state."}, "notes": ["The moments are spins alone, and a site's is that within a sphere whose radius is about 0.4 of its atom's shortest bond.", "A label such as Ce1 counts that element's sites, in the structure's order.", "r²SCAN leaves the 4f electron of trivalent Ce at the Fermi level, which can make an insulator a metal. A partly filled 4f shell has several states in r²SCAN, and a calculation can end in one that is up to 0.1 eV per atom above the lowest.", "Without a U, r²SCAN can turn an insulating oxide or halide with moments into a metal.", "r²SCAN can give a metal moments that are too large, or that the real one lacks, and can choose the wrong order.", "The moment on Ce is the spin alone, without the orbital moment, which opposes the spin and is usually larger."], "caution": "Some of these results are doubtful; see the notes after them.", "values": {"magnetic_order": "antiferromagnetic", "kind_of_order_is_decided_in_this_method": true, "net_moment_μB_per_formula_unit": 0.0, "site_moments_μB": {"Ce1": [0.68, -0.68], "Ce2": [0.74, -0.74]}, "list_of_orders": [{"order": "the ground state's order (spins opposed in half of the Ce2–Ce2 pairs at 3.53 Å, half of the Ce1–Ce2 pairs at 3.55 Å, half of the Ce2–Ce2 pairs at 3.57 Å, all at 4.99 Å, all of the Ce1–Ce2 pairs at 5.03 Å and all of the Ce1–Ce1 pairs at 5.04 Å)", "energy_meV_per_magnetic_atom": -20}, {"order": "spins opposed in all of the Ce2–Ce2 pairs at 3.53 Å, half of the Ce1–Ce2 pairs at 3.55 Å, 4/7 of the Ce2–Ce2 pairs at 3.57 Å, none at 4.99 Å, half of the Ce1–Ce2 pairs at 5.03 Å and none of the Ce1–Ce1 pairs at 5.04 Å", "energy_meV_per_magnetic_atom": -12.2}, {"order": "spins opposed in none of the Ce2–Ce2 pairs at 3.53 Å, all of the Ce1–Ce2 pairs at 3.55 Å, 6/7 of the Ce2–Ce2 pairs at 3.57 Å, none at 4.99 Å, none of the Ce1–Ce2 pairs at 5.03 Å and none of the Ce1–Ce1 pairs at 5.04 Å", "energy_meV_per_magnetic_atom": -12.2}, {"order": "spins opposed in none of the Ce2–Ce2 pairs at 3.53 Å, all of the Ce1–Ce2 pairs at 3.55 Å, none of the Ce2–Ce2 pairs at 3.57 Å, none at 4.99 Å, all of the Ce1–Ce2 pairs at 5.03 Å and none of the Ce1–Ce1 pairs at 5.04 Å", "energy_meV_per_magnetic_atom": 0}]}, "structure": {"cell": {"a": 7.956, "c": 5.034}, "sites": [["Ce", "2a", 0, 0, 0], ["Ce", "8h", 0.2022, 0.4017, 0], ["O", "8h", 0.1021, 0.7014, 0], ["N", "2b", 0, 0, 0.5]], "relaxed_in": "r²SCAN", "starting_structure": "a calculated one from the Alexandria database"}, "ground_state": {"method": "r²SCAN", "program": "dft", "energy_above_hull_meV_per_atom": 1}, "notes_on_the_results": {"notes": ["By their coarse meshes of k-points, the list's energies can be several meV off.", "Spins are opposed in half of the Ce2–Ce2 pairs at 3.53 Å and in half of the Ce1–Ce2 pairs at 3.54 Å. The pairs that O or N bridges at over 140° are Ce–N–Ce at 4.99 Å (180°) and 5.03 Å (180°), all opposed; and Ce–O–Ce at 5.03 Å (179 to 180°) and 5.06 Å (179°), all opposed.", "This is the lowest state found from 14 collinear starts. The list's distances and energies, per Ce, are from rougher runs with fewer k-points, on the structure relaxed from parallel spins. With the two compared states relaxed and with the full k-points, this state lies 20 meV per Ce below the state that parallel spins led to. Some spins of a parallel start turned over by themselves, so there is no relaxed parallel state to compare with. The list leaves out further states, from −12.0 up."]}}